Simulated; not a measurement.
{"formula": "AuNbS2", "space_group": "P-6m2", "property": "surface energy and work function", "of": {"face": "(0 0 0 1)", "terminations": ["S, with Nb at 1.54 Å beneath it as cut", "Au, with S at 2.32 Å beneath it as cut"]}, "method": {"name": "r²SCAN on a slab", "program": "dft", "known_error": "In our r²SCAN tests, work functions were 0.2 eV too low on average and up to 0.7 (37 faces of 16 crystals), and five elements' mean surface energies within 21% of measurement; compounds' are untested."}, "notes": ["The surface stress is rough: in our test on one face of a metal, it went from 0.8 to 1.9 N/m with the mesh and the thickness.", "The cut breaks 10.3 Au–S (2.32 Å) bonds per nm², for the two new faces together.", "The slab's two sides differ, so its energy and stress are their means, and any pair of numbers is in the order of the terminations.", "The slab is bare and stoichiometric. A learned potential (PET-OMat) chose its cut and starting positions, from which r²SCAN relaxed it, with its middle held. A reconstruction may have been missed, and no other thickness was tried.", "The values leave out spin–orbit coupling."], "caution": "The crystal's structure or ground state is in some doubt; see the notes after the results.", "structure": {"cell": {"a": 3.351, "c": 7.725}, "sites": [["Au", "1a", 0, 0, 0], ["Nb", "1d", "1/3", "2/3", 0.5], ["S", "2g", 0, 0, 0.3006]], "relaxed_in": "r²SCAN", "starting_structure": "a calculated one, made by putting other elements into a structure from the Materials Project or the Crystallography Open Database and relaxing it with the learned potential PET-OMat", "slab": {"atoms": 16, "thickness_A": 15.4, "surface_cell": {"a": 3.35, "b": 5.8, "gamma": 90.0}}}, "values": {"mean_surface_energy_J_per_m2": 1.04, "work_function_eV": [5.92, 5.16], "mean_tensile_surface_stress_averaged_over_directions_N_per_m": -0.3, "outer_atoms_move_out_from_slab_middle_A": [{"S": -0.02}, {"Au": 0.09}]}, "ground_state": {"method": "r²SCAN", "program": "dft", "energy_above_hull_meV_per_atom": 0, "magnetic_order": "none"}, "notes_on_the_results": {"notes": ["Relaxing doubles the face's cell.", "The remaining notes are on the crystal's structure and ground state.", "The ground state's bands, in r²SCAN, touch or overlap only slightly, and that functional can close a real gap."]}, "run_times": {"this_property": ["The learned potential PET-OMat, first guess at the structure, which DFT may not use (4 atoms): 8 s on 4 vCPUs (AMD EPYC).", "The learned potential PET-OMat, screening and relaxations of candidate slabs, 3 runs (at most 112 atoms): from 30 s (1 face) to 4.7 min (12 faces) on 16 vCPUs, summing to 6.3 min.", "r²SCAN relaxation in a fixed cell, 4 runs (cell with vacuum): from 25 s (20 atoms, 55 k-points, 6 steps) to 8.4 min (48 atoms, 30 k-points, 24 steps) on 16 vCPUs, summing to 10 min.", "r²SCAN single point, 6 runs: from 30 s (16 atoms, 170 k-points, cell with vacuum) to 2.7 min (48 atoms, 63 k-points, cell with vacuum) on 16 vCPUs, summing to 6.2 min.", "r²SCAN single point, 2 runs (4 atoms): 30 s (2,737 k-points) and 51 s (2,856 k-points) on 4 vCPUs (AMD EPYC).", "Together these used 6.2 vCPU-hours.", "These runs were for 4 cuts of its faces together."]}}